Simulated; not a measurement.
{"series": "A film of wurtzite Al₀.₆₇Sc₀.₃₃N (0001), 6 cation planes thick, at the polar bulk's lattice, between two like electrodes", "what_changes": "both electrodes", "about": "These values are gathered from the members' own records, and the series may have further members that aren't given here. A pair of members is compared in the methods that have both. The methods disagree on it if two put it in opposite orders, each by more than any stated margin, and it's otherwise too close to tell if one is within that margin. Signs are counted likewise. A percentage is null where the mean size is within the margin. Agreement between methods doesn't show that they're right.", "quantities": [{"quantity": "the electron barrier at the top electrode, with the polarisation pointing towards it, with HSE06's band edges, in eV", "methods_and_checks": ["Each is a shorted, periodic stack at 0 K, relaxed in r²SCAN+rVV10 in VASP from one domain, with interfaces that the learned potential PET-MAD proposed. The other methods are single points on that structure. The electrodes are strained onto the film, by amounts and in cells that can differ between members. An alloy is one ordered arrangement. A stack with an electrode of pure Fe, Co or Ni has collinear spin, and any other has no spin, even if it's magnetic. A barrier is the distance from the Fermi level to the film's band edge, extrapolated to its outermost cations along the straight line of the electrostatic potential at its middle's atoms, whose slope is the field. In a polar (001) fluorite that line is fitted with a tail from each face, which falls to 31% a plane, so its field is the one that the middle would have without the faces' distortions. The values with HSE06's edges are r²SCAN+rVV10's, moved by HSE06's shift of the edge in the film's bulk, so for one bulk their changes are r²SCAN+rVV10's own. These ideal interfaces miss our marks against measured ones, which are rough, oxidised and full of defects. Our 52 barriers with HSE06's edges are a mean of 0.6 eV (28%) off, counting three that we couldn't calculate as wholly wrong, and their changes between electrodes 0.47 eV (94%), with 71% of signs right. In GaN the Fermi level always came out too near the valence band, by up to 1.2 eV. In our own tests, HSE06 in the whole stack differed from its edges alone by a mean of 0.15 eV, and by up to 0.7 (25%). An electrode twice as thick moved two stacks' barriers by up to 0.07 eV (3%), and Quantum ESPRESSO matched VASP's PBEsol barriers to a mean of 0.01 eV (under 1%). Faces of nearly the same energy can have very different barriers, and the search can miss a lower one. Between HfO₂, Hf₀.₅Zr₀.₅O₂ and ZrO₂ on one electrode, beyond the usual shift between those films, 30% of the barriers differed by over 0.25 eV (14% of their mean), and the worst by 2.5 eV, which can reverse the change on switching. So such a difference may come from the face that was found, and not from the film or electrode."], "members": [{"member": "Al(111)", "note": "Its cell has 28 Å², with an electrode strained by up to 1%. It has doubts on a distorted electrode and its thinness.", "HSE06's edges on r²SCAN+rVV10's line-up": 1.46}, {"member": "Mo(110)", "note": "Its cell has 83 Å², with an electrode strained by up to 4%. It has doubts on its thinness.", "HSE06's edges on r²SCAN+rVV10's line-up": 1.76}, {"member": "Pt(111)", "note": "Its cell has 28 Å², with an electrode strained by up to 2%. It has doubts on its thinness.", "HSE06's edges on r²SCAN+rVV10's line-up": 2.53}, {"member": "Ru(0001)", "note": "Its cell has 83 Å², with an electrode strained by up to 1%. It has doubts on its thinness.", "HSE06's edges on r²SCAN+rVV10's line-up": 2.11}, {"member": "Ti-ended TiN(111)", "note": "Its cell has 28 Å², with an electrode strained by up to 6%. It has doubts on a band edge that may pin a lower method and its thinness.", "HSE06's edges on r²SCAN+rVV10's line-up": 2.12}, {"member": "W(110)", "note": "Its cell has 83 Å², with an electrode strained by up to 5%. It has doubts on its thinness.", "HSE06's edges on r²SCAN+rVV10's line-up": 1.84}]}, {"quantity": "the electron barrier at the top electrode, with the polarisation pointing towards it, in eV", "methods_and_checks": ["Each is a shorted, periodic stack at 0 K, relaxed in r²SCAN+rVV10 in VASP from one domain, with interfaces that the learned potential PET-MAD proposed. The other methods are single points on that structure. The electrodes are strained onto the film, by amounts and in cells that can differ between members. An alloy is one ordered arrangement. A stack with an electrode of pure Fe, Co or Ni has collinear spin, and any other has no spin, even if it's magnetic. A barrier is the distance from the Fermi level to the film's band edge, extrapolated to its outermost cations along the straight line of the electrostatic potential at its middle's atoms, whose slope is the field. In a polar (001) fluorite that line is fitted with a tail from each face, which falls to 31% a plane, so its field is the one that the middle would have without the faces' distortions. These ideal interfaces miss our marks against measured ones, which are rough, oxidised and full of defects. Our 52 barriers with HSE06's edges are a mean of 0.6 eV (28%) off, counting three that we couldn't calculate as wholly wrong, and their changes between electrodes 0.47 eV (94%), with 71% of signs right. In GaN the Fermi level always came out too near the valence band, by up to 1.2 eV. In our own tests, HSE06 in the whole stack differed from its edges alone by a mean of 0.15 eV, and by up to 0.7 (25%). An electrode twice as thick moved two stacks' barriers by up to 0.07 eV (3%), and Quantum ESPRESSO matched VASP's PBEsol barriers to a mean of 0.01 eV (under 1%). Faces of nearly the same energy can have very different barriers, and the search can miss a lower one. Between HfO₂, Hf₀.₅Zr₀.₅O₂ and ZrO₂ on one electrode, beyond the usual shift between those films, 30% of the barriers differed by over 0.25 eV (14% of their mean), and the worst by 2.5 eV, which can reverse the change on switching. So such a difference may come from the face that was found, and not from the film or electrode."], "members": [{"member": "Al(111)", "note": "Its cell has 28 Å², with an electrode strained by up to 1%. It has doubts on a distorted electrode and its thinness.", "r²SCAN+rVV10": 1.13, "PBEsol": 0.86, "LDA": 0.79, "RPBE": 0.98, "TASK": 1.48}, {"member": "Mo(110)", "note": "Its cell has 83 Å², with an electrode strained by up to 4%. It has doubts on its thinness.", "r²SCAN+rVV10": 1.42, "PBEsol": 1.15, "LDA": 1.1, "RPBE": 1.26, "TASK": 1.78}, {"member": "Pt(111)", "note": "Its cell has 28 Å², with an electrode strained by up to 2%. It has doubts on its thinness.", "r²SCAN+rVV10": 2.2, "PBEsol": 1.86, "LDA": 1.81, "RPBE": 1.96, "TASK": 2.7}, {"member": "Ru(0001)", "note": "Its cell has 83 Å², with an electrode strained by up to 1%. It has doubts on its thinness.", "r²SCAN+rVV10": 1.78, "PBEsol": 1.48, "LDA": 1.43, "RPBE": 1.58, "TASK": 2.18}, {"member": "Ti-ended TiN(111)", "note": "Its cell has 28 Å², with an electrode strained by up to 6%. It has doubts on a band edge that may pin a lower method and its thinness.", "r²SCAN+rVV10": 1.79, "PBEsol": 1.5, "LDA": 1.45, "RPBE": 1.62, "TASK": 2.13}, {"member": "W(110)", "note": "Its cell has 83 Å², with an electrode strained by up to 5%. It has doubts on its thinness.", "r²SCAN+rVV10": 1.51, "PBEsol": 1.23, "LDA": 1.18, "RPBE": 1.34, "TASK": 1.88}], "agreement": {"margin": 0.05, "all methods": {"on_each_member's_sign": {"agree": 6, "disagree": 0}, "on_each_pair's_order": {"agree": 14, "disagree": 0, "too_close_to_tell": 1}}, "PBEsol against r²SCAN+rVV10": {"on_each_member's_sign": {"agree": 6, "disagree": 0}, "on_each_pair's_order": {"agree": 14, "disagree": 0, "too_close_to_tell": 1}, "mean_difference": -0.292, "mean_absolute_difference_as_percent_of_the_mean_size": 17.8, "mean_absolute_difference_in_changes_between_members_as_percent_of_their_mean_size": 6.7}, "LDA against r²SCAN+rVV10": {"on_each_member's_sign": {"agree": 6, "disagree": 0}, "on_each_pair's_order": {"agree": 14, "disagree": 0, "too_close_to_tell": 1}, "mean_difference": -0.345, "mean_absolute_difference_as_percent_of_the_mean_size": 21.1, "mean_absolute_difference_in_changes_between_members_as_percent_of_their_mean_size": 6.1}, "RPBE against r²SCAN+rVV10": {"on_each_member's_sign": {"agree": 6, "disagree": 0}, "on_each_pair's_order": {"agree": 14, "disagree": 0, "too_close_to_tell": 1}, "mean_difference": -0.182, "mean_absolute_difference_as_percent_of_the_mean_size": 11.1, "mean_absolute_difference_in_changes_between_members_as_percent_of_their_mean_size": 8.5}, "TASK against r²SCAN+rVV10": {"on_each_member's_sign": {"agree": 6, "disagree": 0}, "on_each_pair's_order": {"agree": 14, "disagree": 0, "too_close_to_tell": 1}, "mean_difference": 0.387, "mean_absolute_difference_as_percent_of_the_mean_size": 23.6, "mean_absolute_difference_in_changes_between_members_as_percent_of_their_mean_size": 14.3}}}, {"quantity": "the electron barrier at the top electrode, with the polarisation pointing away from it, with HSE06's band edges, in eV", "methods_and_checks": ["Each is a shorted, periodic stack at 0 K, relaxed in r²SCAN+rVV10 in VASP from one domain, with interfaces that the learned potential PET-MAD proposed. The other methods are single points on that structure. The electrodes are strained onto the film, by amounts and in cells that can differ between members. An alloy is one ordered arrangement. A stack with an electrode of pure Fe, Co or Ni has collinear spin, and any other has no spin, even if it's magnetic. A barrier is the distance from the Fermi level to the film's band edge, extrapolated to its outermost cations along the straight line of the electrostatic potential at its middle's atoms, whose slope is the field. In a polar (001) fluorite that line is fitted with a tail from each face, which falls to 31% a plane, so its field is the one that the middle would have without the faces' distortions. The values with HSE06's edges are r²SCAN+rVV10's, moved by HSE06's shift of the edge in the film's bulk, so for one bulk their changes are r²SCAN+rVV10's own. These ideal interfaces miss our marks against measured ones, which are rough, oxidised and full of defects. Our 52 barriers with HSE06's edges are a mean of 0.6 eV (28%) off, counting three that we couldn't calculate as wholly wrong, and their changes between electrodes 0.47 eV (94%), with 71% of signs right. In GaN the Fermi level always came out too near the valence band, by up to 1.2 eV. In our own tests, HSE06 in the whole stack differed from its edges alone by a mean of 0.15 eV, and by up to 0.7 (25%). An electrode twice as thick moved two stacks' barriers by up to 0.07 eV (3%), and Quantum ESPRESSO matched VASP's PBEsol barriers to a mean of 0.01 eV (under 1%). Faces of nearly the same energy can have very different barriers, and the search can miss a lower one. Between HfO₂, Hf₀.₅Zr₀.₅O₂ and ZrO₂ on one electrode, beyond the usual shift between those films, 30% of the barriers differed by over 0.25 eV (14% of their mean), and the worst by 2.5 eV, which can reverse the change on switching. So such a difference may come from the face that was found, and not from the film or electrode."], "members": [{"member": "Al(111)", "note": "Its cell has 28 Å², with an electrode strained by up to 1%. It has doubts on a distorted electrode and its thinness.", "HSE06's edges on r²SCAN+rVV10's line-up": 1.26}, {"member": "Mo(110)", "note": "Its cell has 83 Å², with an electrode strained by up to 4%. It has doubts on its thinness.", "HSE06's edges on r²SCAN+rVV10's line-up": 1.25}, {"member": "Pt(111)", "note": "Its cell has 28 Å², with an electrode strained by up to 2%. It has doubts on its thinness.", "HSE06's edges on r²SCAN+rVV10's line-up": 2.32}, {"member": "Ru(0001)", "note": "Its cell has 83 Å², with an electrode strained by up to 1%. It has doubts on its thinness.", "HSE06's edges on r²SCAN+rVV10's line-up": 1.61}, {"member": "Ti-ended TiN(111)", "note": "Its cell has 28 Å², with an electrode strained by up to 6%. It has doubts on a band edge that may pin a lower method and its thinness.", "HSE06's edges on r²SCAN+rVV10's line-up": 0.74}, {"member": "W(110)", "note": "Its cell has 83 Å², with an electrode strained by up to 5%. It has doubts on its thinness.", "HSE06's edges on r²SCAN+rVV10's line-up": 1.23}]}, {"quantity": "the electron barrier at the top electrode, with the polarisation pointing away from it, in eV", "methods_and_checks": ["Each is a shorted, periodic stack at 0 K, relaxed in r²SCAN+rVV10 in VASP from one domain, with interfaces that the learned potential PET-MAD proposed. The other methods are single points on that structure. The electrodes are strained onto the film, by amounts and in cells that can differ between members. An alloy is one ordered arrangement. A stack with an electrode of pure Fe, Co or Ni has collinear spin, and any other has no spin, even if it's magnetic. A barrier is the distance from the Fermi level to the film's band edge, extrapolated to its outermost cations along the straight line of the electrostatic potential at its middle's atoms, whose slope is the field. In a polar (001) fluorite that line is fitted with a tail from each face, which falls to 31% a plane, so its field is the one that the middle would have without the faces' distortions. These ideal interfaces miss our marks against measured ones, which are rough, oxidised and full of defects. Our 52 barriers with HSE06's edges are a mean of 0.6 eV (28%) off, counting three that we couldn't calculate as wholly wrong, and their changes between electrodes 0.47 eV (94%), with 71% of signs right. In GaN the Fermi level always came out too near the valence band, by up to 1.2 eV. In our own tests, HSE06 in the whole stack differed from its edges alone by a mean of 0.15 eV, and by up to 0.7 (25%). An electrode twice as thick moved two stacks' barriers by up to 0.07 eV (3%), and Quantum ESPRESSO matched VASP's PBEsol barriers to a mean of 0.01 eV (under 1%). Faces of nearly the same energy can have very different barriers, and the search can miss a lower one. Between HfO₂, Hf₀.₅Zr₀.₅O₂ and ZrO₂ on one electrode, beyond the usual shift between those films, 30% of the barriers differed by over 0.25 eV (14% of their mean), and the worst by 2.5 eV, which can reverse the change on switching. So such a difference may come from the face that was found, and not from the film or electrode."], "members": [{"member": "Al(111)", "note": "Its cell has 28 Å², with an electrode strained by up to 1%. It has doubts on a distorted electrode and its thinness.", "r²SCAN+rVV10": 0.92, "PBEsol": 0.69, "LDA": 0.64, "RPBE": 0.8, "TASK": 1.24}, {"member": "Mo(110)", "note": "Its cell has 83 Å², with an electrode strained by up to 4%. It has doubts on its thinness.", "r²SCAN+rVV10": 0.91, "PBEsol": 0.68, "LDA": 0.65, "RPBE": 0.78, "TASK": 1.24}, {"member": "Pt(111)", "note": "Its cell has 28 Å², with an electrode strained by up to 2%. It has doubts on its thinness.", "r²SCAN+rVV10": 1.99, "PBEsol": 1.66, "LDA": 1.63, "RPBE": 1.77, "TASK": 2.48}, {"member": "Ru(0001)", "note": "Its cell has 83 Å², with an electrode strained by up to 1%. It has doubts on its thinness.", "r²SCAN+rVV10": 1.28, "PBEsol": 0.99, "LDA": 0.96, "RPBE": 1.1, "TASK": 1.67}, {"member": "Ti-ended TiN(111)", "note": "Its cell has 28 Å², with an electrode strained by up to 6%. It has doubts on a band edge that may pin a lower method and its thinness.", "r²SCAN+rVV10": 0.4, "PBEsol": 0.23, "LDA": 0.21, "RPBE": 0.31, "TASK": 0.65}, {"member": "W(110)", "note": "Its cell has 83 Å², with an electrode strained by up to 5%. It has doubts on its thinness.", "r²SCAN+rVV10": 0.89, "PBEsol": 0.67, "LDA": 0.63, "RPBE": 0.75, "TASK": 1.22}], "agreement": {"margin": 0.05, "all methods": {"on_each_member's_sign": {"agree": 6, "disagree": 0}, "on_each_pair's_order": {"agree": 12, "disagree": 0, "too_close_to_tell": 3}}, "PBEsol against r²SCAN+rVV10": {"on_each_member's_sign": {"agree": 6, "disagree": 0}, "on_each_pair's_order": {"agree": 12, "disagree": 0, "too_close_to_tell": 3}, "mean_difference": -0.245, "mean_absolute_difference_as_percent_of_the_mean_size": 23.0, "mean_absolute_difference_in_changes_between_members_as_percent_of_their_mean_size": 11.1}, "LDA against r²SCAN+rVV10": {"on_each_member's_sign": {"agree": 6, "disagree": 0}, "on_each_pair's_order": {"agree": 12, "disagree": 0, "too_close_to_tell": 3}, "mean_difference": -0.278, "mean_absolute_difference_as_percent_of_the_mean_size": 26.1, "mean_absolute_difference_in_changes_between_members_as_percent_of_their_mean_size": 11.5}, "RPBE against r²SCAN+rVV10": {"on_each_member's_sign": {"agree": 6, "disagree": 0}, "on_each_pair's_order": {"agree": 12, "disagree": 0, "too_close_to_tell": 3}, "mean_difference": -0.147, "mean_absolute_difference_as_percent_of_the_mean_size": 13.8, "mean_absolute_difference_in_changes_between_members_as_percent_of_their_mean_size": 9.2}, "TASK against r²SCAN+rVV10": {"on_each_member's_sign": {"agree": 6, "disagree": 0}, "on_each_pair's_order": {"agree": 12, "disagree": 0, "too_close_to_tell": 3}, "mean_difference": 0.352, "mean_absolute_difference_as_percent_of_the_mean_size": 33.0, "mean_absolute_difference_in_changes_between_members_as_percent_of_their_mean_size": 15.4}}}, {"quantity": "the upward polarisation in the film's middle, as a share of the bulk's at the same strain, after relaxing from the upward state", "methods_and_checks": ["Each is a shorted, periodic stack at 0 K, relaxed in r²SCAN+rVV10 in VASP from one domain, with interfaces that the learned potential PET-MAD proposed. The other methods are single points on that structure. The electrodes are strained onto the film, by amounts and in cells that can differ between members. An alloy is one ordered arrangement. A stack with an electrode of pure Fe, Co or Ni has collinear spin, and any other has no spin, even if it's magnetic. The barriers' changes on switching also miss our mark. Eight are a mean of 0.7 eV (130%) from measured ones, which is worse than guessing no change. SrRuO₃'s screening length on BaTiO₃ is 2.1 and 3.4 times two measured ones. An electrode twice as thick moved two stacks' changes by 0.05 eV (14 and 10%). Faces of nearly the same energy can have very different barriers, and the search can miss a lower one. Between HfO₂, Hf₀.₅Zr₀.₅O₂ and ZrO₂ on one electrode, beyond the usual shift between those films, 30% of the barriers differed by over 0.25 eV (14% of their mean), and the worst by 2.5 eV, which can reverse the change on switching. So such a difference may come from the face that was found, and not from the film or electrode."], "members": [{"member": "Al(111)", "note": "Its cell has 28 Å², with an electrode strained by up to 1%. It has doubts on a distorted electrode and its thinness.", "r²SCAN+rVV10": 1.01}, {"member": "Mo(110)", "note": "Its cell has 83 Å², with an electrode strained by up to 4%. It has doubts on its thinness.", "r²SCAN+rVV10": 1.03}, {"member": "Pt(111)", "note": "Its cell has 28 Å², with an electrode strained by up to 2%. It has doubts on its thinness.", "r²SCAN+rVV10": 1.03}, {"member": "Ru(0001)", "note": "Its cell has 83 Å², with an electrode strained by up to 1%. It has doubts on its thinness.", "r²SCAN+rVV10": 1.02}, {"member": "Ti-ended TiN(111)", "note": "Its cell has 28 Å², with an electrode strained by up to 6%. It has doubts on a band edge that may pin a lower method and its thinness.", "r²SCAN+rVV10": 1.06}, {"member": "W(110)", "note": "Its cell has 83 Å², with an electrode strained by up to 5%. It has doubts on its thinness.", "r²SCAN+rVV10": 1.04}]}, {"quantity": "the top electrode's electron barrier with the polarisation pointing away from it, less that with it pointing towards it, in eV", "methods_and_checks": ["Each is a shorted, periodic stack at 0 K, relaxed in r²SCAN+rVV10 in VASP from one domain, with interfaces that the learned potential PET-MAD proposed. The other methods are single points on that structure. The electrodes are strained onto the film, by amounts and in cells that can differ between members. An alloy is one ordered arrangement. A stack with an electrode of pure Fe, Co or Ni has collinear spin, and any other has no spin, even if it's magnetic. A barrier is the distance from the Fermi level to the film's band edge, extrapolated to its outermost cations along the straight line of the electrostatic potential at its middle's atoms, whose slope is the field. In a polar (001) fluorite that line is fitted with a tail from each face, which falls to 31% a plane, so its field is the one that the middle would have without the faces' distortions. A cubic electrode on a perovskite starts from one registry in both polarities, and otherwise each polarity has its own lowest interfaces. A change in their bonding can outweigh the imperfect screening, and reverse the sign. The barriers' changes on switching also miss our mark. Eight are a mean of 0.7 eV (130%) from measured ones, which is worse than guessing no change. SrRuO₃'s screening length on BaTiO₃ is 2.1 and 3.4 times two measured ones. An electrode twice as thick moved two stacks' changes by 0.05 eV (14 and 10%). Faces of nearly the same energy can have very different barriers, and the search can miss a lower one. Between HfO₂, Hf₀.₅Zr₀.₅O₂ and ZrO₂ on one electrode, beyond the usual shift between those films, 30% of the barriers differed by over 0.25 eV (14% of their mean), and the worst by 2.5 eV, which can reverse the change on switching. So such a difference may come from the face that was found, and not from the film or electrode."]}, {"quantity": "the top electrode's effective screening length, in Å", "methods_and_checks": ["Each is a shorted, periodic stack at 0 K, relaxed in r²SCAN+rVV10 in VASP from one domain, with interfaces that the learned potential PET-MAD proposed. The other methods are single points on that structure. The electrodes are strained onto the film, by amounts and in cells that can differ between members. An alloy is one ordered arrangement. A stack with an electrode of pure Fe, Co or Ni has collinear spin, and any other has no spin, even if it's magnetic. A barrier is the distance from the Fermi level to the film's band edge, extrapolated to its outermost cations along the straight line of the electrostatic potential at its middle's atoms, whose slope is the field. In a polar (001) fluorite that line is fitted with a tail from each face, which falls to 31% a plane, so its field is the one that the middle would have without the faces' distortions. The effective screening length is ε₀ times the barrier's change on switching, over the displacement field's. A cubic electrode on a perovskite starts from one registry in both polarities, and otherwise each polarity has its own lowest interfaces. A change in their bonding can outweigh the imperfect screening, and reverse the sign. The barriers' changes on switching also miss our mark. Eight are a mean of 0.7 eV (130%) from measured ones, which is worse than guessing no change. SrRuO₃'s screening length on BaTiO₃ is 2.1 and 3.4 times two measured ones. An electrode twice as thick moved two stacks' changes by 0.05 eV (14 and 10%). Faces of nearly the same energy can have very different barriers, and the search can miss a lower one. Between HfO₂, Hf₀.₅Zr₀.₅O₂ and ZrO₂ on one electrode, beyond the usual shift between those films, 30% of the barriers differed by over 0.25 eV (14% of their mean), and the worst by 2.5 eV, which can reverse the change on switching. So such a difference may come from the face that was found, and not from the film or electrode."]}, {"quantity": "the field along the polarisation, in MV/cm", "methods_and_checks": ["Each is a shorted, periodic stack at 0 K, relaxed in r²SCAN+rVV10 in VASP from one domain, with interfaces that the learned potential PET-MAD proposed. The other methods are single points on that structure. The electrodes are strained onto the film, by amounts and in cells that can differ between members. An alloy is one ordered arrangement. A stack with an electrode of pure Fe, Co or Ni has collinear spin, and any other has no spin, even if it's magnetic. A barrier is the distance from the Fermi level to the film's band edge, extrapolated to its outermost cations along the straight line of the electrostatic potential at its middle's atoms, whose slope is the field. In a polar (001) fluorite that line is fitted with a tail from each face, which falls to 31% a plane, so its field is the one that the middle would have without the faces' distortions. A cubic electrode on a perovskite starts from one registry in both polarities, and otherwise each polarity has its own lowest interfaces. A change in their bonding can outweigh the imperfect screening, and reverse the sign. The barriers' changes on switching also miss our mark. Eight are a mean of 0.7 eV (130%) from measured ones, which is worse than guessing no change. SrRuO₃'s screening length on BaTiO₃ is 2.1 and 3.4 times two measured ones. An electrode twice as thick moved two stacks' changes by 0.05 eV (14 and 10%). Faces of nearly the same energy can have very different barriers, and the search can miss a lower one. Between HfO₂, Hf₀.₅Zr₀.₅O₂ and ZrO₂ on one electrode, beyond the usual shift between those films, 30% of the barriers differed by over 0.25 eV (14% of their mean), and the worst by 2.5 eV, which can reverse the change on switching. So such a difference may come from the face that was found, and not from the film or electrode."]}]}